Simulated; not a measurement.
{"property": "capture of carriers at a defect's level", "host": "Hf₀.₅Zr₀.₅O₂ in hafnia's polar orthorhombic form, with Hf and Zr in alternate (001) planes", "formula": "HfZrO4", "space_group": "Pc", "defect": "F on a site of O next to N on a site of O", "symbol": "F_O–N_O", "level": "(+3/+2)", "lies_on": "site 1 of O's 4 kinds (1 Hf and 2 Zr at a mean 2.11 Å in the crystal) and site 2 of O's 4 kinds (2 Hf and 1 Zr at a mean 2.11 Å in the crystal)", "method": "Every value is calculated by DFT, and not measured, in our plane-wave PAW DFT code. Each is under its method's name: the screened hybrid HSE06; DD-r²SCAN, which is r²SCAN with a share of 1/ε∞ = 0.205 of unscreened exact exchange; the middle-range hybrid HISS; or plain r²SCAN, whose gap is too narrow. The cell has 144 sites, on r²SCAN's lattice, with one mean-value k-point and smooth cutoffs centred on 510 eV (HSE06 and HISS) and 570 eV (DD-r²SCAN and r²SCAN). Each charge's start came from a search of many sites, shapes and spins in r²SCAN and HSE06, on an earlier build. HSE06 relaxed those starts. To find two states that a downhill path joins, one charge's structure is then given the other charge and relaxed. Each method relaxed both states at those spins, and followed each along the line through the minima, with closed shells kept unpolarised. Lower electronic states were searched for at both minima's structures, and not at the other points. The points take a looser SCF tolerance than the default, which moved a test's energy by under 0.2 meV. Where the carrier leaves its orbital on the defect, the difference of the two curves is extended as a straight line. Levels have Kumagai and Oba's correction (Phys. Rev. B 89, 195205), and count from that method's own band edges. The ions beyond the cell are added, as a second vibration that a point charge displaces, to the relaxation energies, Huang–Rhys factors, light, barriers and cross-sections. Cross-sections follow Alkauskas, Yan and Van de Walle (Phys. Rev. B 90, 075202), on each method's anharmonic curves. All take HSE06's electron–phonon coupling with the bands within 26 meV of the edge, uncorrected for the cell's charge, and a point charge's Sommerfeld factor at HSE06's harmonic mean mass. That analysis is by our own code. There is no spin–orbit coupling, dispersion term, vibrational entropy or narrowing of the gap by vibrations.", "lab_check": {"result": "This kind missed most of the marks that were set before it was compared with measurements. Only its levels passed. The figures are HSE06's, mostly for Si, Ge and GaN, and no gate oxide or silicon nitride was checked.", "levels": "Passed in HSE06 and DD-r²SCAN, and missed in the other two. 55 of 57 were found, and missed by 0.13 eV on average (10% of the gap), and by up to 0.67. DD-r²SCAN's missed by 0.13, HISS's by 0.18 and r²SCAN's by 0.28. Differences within a host missed by 0.14 eV, which is 90% of their mean size, though those over 0.2 eV had the right sign in 93% of pairs. The only three in oxides (Ga₂O₃ and ZnO) were all about 0.4 eV too shallow (34 to 71% of their depth). HSE06's gaps of GaN and AlN are 8% too narrow, and the other hybrids' 5 to 16% too wide. Oxides' gaps may be further off.", "relaxation_energies": "Missed. 20 were too large by 0.17 eV on average (53% of the measured mean), as an offset and not a factor, and the other hybrids' were larger still. In GaN about 0.07 eV of that comes from how the measured ones are defined. Changes within a host were good to 28%, and those over 0.1 eV had the right sign in 96% of pairs. Ten phonon energies were 37% too low, largely as they leave out the ions beyond the cell.", "light": "Missed. All 16 energies were too low, by 0.45 eV on average (17%; DD-r²SCAN's missed by 12% and HISS's by 11%) and by up to 1.3 in ZnO, though changes over 0.2 eV within a host all had the right sign. Ten widths in GaN were within 11% on average, but their order was unreliable.", "cross_sections": "Missed badly. 30 of 44 got a value. The 16 that release under three times their relaxation energy were off by a median factor of 10, and by up to 10⁵. The other 14 were off by a median factor of about 6,000, and by up to 10¹⁰ or more, nearly all too low, as were all 7 at attractive centres.", "barriers": "Missed. The cross-sections' own had a value for only 11, which missed by 0.02 eV on average, or as much as their size. Of the 16 classical barriers on the curves, 8 were under 0.1 eV, and the rest were 0.12 to 2.3 eV. So a high barrier or a small cross-section here doesn't show that the real capture is slow."}, "known_error": "A random sample, of 69 levels of 25 defects, was repeated in HSE06 in a cell about twice as large, at one k-point. In gaps over 2 eV the levels moved by 0.3% of the gap on average, the relaxation energies by 1.5% of their mean and the barriers by 5% of theirs. In narrower gaps those were 1.3%, 7% and 27%, the last mostly in a few cases. Cross-sections typically moved under twofold, but at worst by over 10⁵ (in Ge). By the later, fuller set of those repeats, about one in nine distances between the minima, and one in seven Huang–Rhys factors, moved by 10% or more. Searching 26 crossings in all coordinates changed their barriers by about 20% of their mean, and lowered 5 by over 0.1 eV. In a small cell, VASP's HSE06 repeated 172 sums of the two relaxation energies to 0.3% of their mean in the wider gaps, and to 0.5% in the narrower. In one more it ended in another electronic state, and was 55% higher. A barrier that rests on an extended curve is rough. Searching 61 defects again, with three times the random moves, found a lower state at 7 of their 183 stable charges (4%).", "definitions": "Q is the mass-weighted distance along the straight line from the higher charge's minimum (x = 0) to the lower's (x = 1). A charge's relaxation energy is its energy at the other's structure above its own minimum. Its phonon energy is from the cell's curvature along Q about that minimum, and its Huang–Rhys factor counts the phonons in its relaxation. A barrier on the curves is the least classical energy at which the two states meet, with the carrier at its band's edge. Tunnelling or a crossing off the line can make a real activation energy far lower, and a repulsive centre's field adds to it. Marcus's is (released − λ)²/4λ, for the mean relaxation energy λ, where the two are within twofold. A capture is inverted if it releases more than the final charge's relaxation energy. Light's energies are vertical ones, between the level and that band's edge. They're given where they lie in the gap and both charges keep the carrier on the defect, and don't show that it glows. A width is at half height, for a Gaussian. It takes one vibration along the line for all those in the cell, and so is narrower than they would give wherever soft and stiff ones both take part. A cross-section is for direct capture by many phonons alone, into one final structure, and is the coefficient over √(3kT/m), with the density-of-states mass. It leaves out capture through excited or hydrogen-like states, other vibrations, Auger capture and light, so a real one can be far larger. The carrier is taken to be in its band, though many oxides trap holes by themselves. A host's atom between the sites, with an empty site beside it, has sometimes just swung aside by about 1 Å, with its bonds whole. A small v is a vacancy.", "notes_with_values_in_HSE06_unless_they_name_another_method": ["In this host HSE06 traps a hole with no defect, about 0.35 eV from its band's edge. So a defect binds one only by as much as its level is deeper than that.", "Some of these results are doubtful; see the notes after them."], "band_gap_eV": {"HSE06": 5.62, "DD-r²SCAN": 6.33, "HISS": 6.49, "r²SCAN": 4.47}, "level_above_valence_band_eV": {"HSE06": 1.9, "DD-r²SCAN": 2.29, "HISS": 2.51, "r²SCAN": 1.09}, "distance_between_the_minima_u½Å": {"HSE06": 2.77, "DD-r²SCAN": 2.8, "HISS": 2.71, "r²SCAN": 2.85}, "longest_move_of_an_atom_Å": {"HSE06": 0.23, "DD-r²SCAN": 0.23, "HISS": 0.21, "r²SCAN": 0.26}, "part_of_each_relaxation_energy_from_ions_beyond_the_cell_eV": 0.29, "states": [{"charge": 3, "net_spin_μB": 1, "structure_in_HSE06": "One F lies on a 3-fold site of O, with 2 Zr at 2.18 to 2.27 Å, 1 Hf at 2.30 Å, 6 O at 2.49 to 2.81 Å and 1 N at 2.81 Å. One N lies 0.92 Å from a 3-fold site of O, with 1 O at 1.37 Å, 1 Hf at 2.09 Å and 1 Zr at 2.23 Å. Those two atoms are 2.81 Å apart.", "relaxation_energy_eV": {"HSE06": 1.28, "DD-r²SCAN": 1.31, "HISS": 1.36, "r²SCAN": 1.17}, "phonon_energy_meV": {"HSE06": 35, "DD-r²SCAN": 35, "HISS": 37, "r²SCAN": 33}, "Huang_Rhys_factor": {"HSE06": 32.0, "DD-r²SCAN": 33.0, "HISS": 33.0, "r²SCAN": 30.0}}, {"charge": 2, "net_spin_μB": 0, "structure_in_HSE06": "One F lies on a 3-fold site of O, with 2 Zr at 2.15 to 2.25 Å, 1 Hf at 2.36 Å and 5 O at 2.48 to 2.77 Å. One N lies 0.71 Å from a 3-fold site of O, with 1 O at 1.53 Å, 2 Hf at 2.02 to 2.89 Å and 1 Zr at 2.15 Å. Those two atoms are 2.84 Å apart.", "relaxation_energy_eV": {"HSE06": 1.24, "DD-r²SCAN": 1.27, "HISS": 1.31, "r²SCAN": 1.18}, "phonon_energy_meV": {"HSE06": 31, "DD-r²SCAN": 31, "HISS": 33, "r²SCAN": 29}, "Huang_Rhys_factor": {"HSE06": 34.0, "DD-r²SCAN": 35.0, "HISS": 35.0, "r²SCAN": 34.0}}], "electron_capture": {"reaction": "F_O–N_O(+3) + e⁻ → F_O–N_O(+2)", "centre": "attractive", "energy_released_eV": {"HSE06": 3.72, "DD-r²SCAN": 4.04, "HISS": 3.99, "r²SCAN": 3.37}, "Marcus's_barrier_eV": {"HSE06": 1.2, "DD-r²SCAN": 1.47, "HISS": 1.31, "r²SCAN": 1.03}, "emitted_light_eV": {"HSE06": 2.48, "DD-r²SCAN": 2.77, "HISS": 2.67, "r²SCAN": 2.2}, "its_width_at_0_K_eV": {"HSE06": 0.55, "DD-r²SCAN": 0.55, "HISS": 0.57, "r²SCAN": 0.53}, "absorbed_light_that_frees_the_carrier_eV": {"HSE06": 4.99, "DD-r²SCAN": 5.35, "HISS": 5.34}, "doubts_on_the_cross_section": "An attractive centre often captures much faster through its hydrogen-like states.", "direct_multiphonon_cross_section_at_300_K_cm²": {"HSE06": "under 1e-24", "DD-r²SCAN": "under 1e-24", "HISS": "under 1e-24", "r²SCAN": "under 1e-24"}, "in_HSE06": {"coupling_eV_per_u½Å": 0.0023, "coupling_taken_at": "F_O–N_O(+2)", "Sommerfeld_factor_at_300_K": 28.0}}, "hole_capture": {"reaction": "F_O–N_O(+2) + h⁺ → F_O–N_O(+3)", "centre": "repulsive", "energy_released_eV": {"HSE06": 1.9, "DD-r²SCAN": 2.29, "HISS": 2.51, "r²SCAN": 1.09}, "barrier_on_the_curves_eV": {"HSE06": 0.08, "r²SCAN": 0.0}, "Marcus's_barrier_eV": {"HSE06": 0.08, "DD-r²SCAN": 0.19, "HISS": 0.26, "r²SCAN": 0.0}, "emitted_light_eV": {"HSE06": 0.63, "DD-r²SCAN": 0.98, "HISS": 1.15}, "its_width_at_0_K_eV": {"DD-r²SCAN": 0.55, "HISS": 0.57}, "absorbed_light_that_frees_the_carrier_eV": {"HSE06": 3.14, "DD-r²SCAN": 3.56, "HISS": 3.82, "r²SCAN": 2.27}, "direct_multiphonon_cross_section_at_300_K_cm²": {"HSE06": 1.9e-20, "DD-r²SCAN": 1.1e-21, "HISS": 2.8e-22, "r²SCAN": 1.4e-19}, "its_range_among_the_hybrids_in_decades": 1.8, "in_HSE06": {"coupling_eV_per_u½Å": 0.0035, "coupling_taken_at": "F_O–N_O(+3)", "Sommerfeld_factor_at_300_K": 0.00048, "coefficient_at_300_K_cm³_per_s": 1.4e-13, "cross_section_cm²": {"150 K": 9.9e-22, "450 K": 8.3e-20}, "its_activation_energy_near_300_K_eV": 0.1}}, "agreement_between_methods": {"the_level_lies": {"in the gap's lower half": "HSE06, DD-r²SCAN, HISS and r²SCAN"}, "the_lower_barrier_on_the_curves_is": {"the hole's": "HSE06, DD-r²SCAN, HISS and r²SCAN"}, "the_electron's_capture_is": {"inverted": "HSE06, DD-r²SCAN, HISS and r²SCAN"}, "the_hole's_capture_is": {"inverted": "HSE06, DD-r²SCAN and HISS", "not inverted": "r²SCAN"}, "range_of_λ_among_the_hybrids_as_percent_of_its_mean": 6}, "atoms_in_HSE06": {"orbital_that_takes_the_carrier": "By Löwdin's projections at x = 0.5 and one k-point, which can make like atoms differ, it has 63% on N1 (mostly p) and 12% on O1 (mostly p), and 1% on the half of the atoms that is furthest from the defect.", "bonds_and_near_distances_that_change_most_Å_from_+3_to_+2": ["Hf3–N1 3.180 → 2.890", "O1–N1 1.372 → 1.533", "O1–Zr2 2.991 → 2.842", "Zr2–N1 2.230 → 2.154", "Hf1–N1 2.086 → 2.016", "O1–Hf2 2.231 → 2.163"], "columns": "atom | place at x = 0, in Å from the defect's middle | move to x = 1, in Å | moments at x = 0 and 1, in μB | Bader charges likewise", "nearest_atoms": ["F1 | 0.24 -0.28 1.35 | -0.01 -0.01 0.07 | 0.00 0.00 | -0.82 -0.82", "N1 | -0.24 0.28 -1.35 | -0.19 0.08 0.09 | 0.64 0.00 | -0.51 -0.98", "O1 | 1.08 -0.03 -1.17 | -0.02 0.05 -0.04 | 0.17 0.00 | -0.89 -1.00", "Hf1 | -0.31 -1.59 -0.45 | -0.02 0.09 -0.07 | 0.03 0.00 | 2.70 2.68", "Zr1 | -0.65 1.57 2.07 | 0.01 -0.01 -0.01 | 0.01 0.00 | 2.77 2.77", "Zr2 | -0.48 1.53 -3.19 | 0.00 -0.07 0.08 | 0.02 0.00 | 2.71 2.71", "Zr3 | 2.15 -1.26 2.10 | -0.01 -0.01 -0.01 | 0.00 0.00 | 2.76 2.75", "O2 | 1.05 -2.57 0.78 | -0.01 0.03 -0.02 | 0.00 0.00 | -1.38 -1.39", "O3 | 0.85 2.51 -1.81 | 0.00 0.04 0.00 | 0.01 0.00 | -1.37 -1.38", "O4 | -2.23 0.40 1.16 | -0.05 0.05 0.10 | 0.01 0.00 | -1.38 -1.38", "O5 | 0.35 -0.23 -3.82 | 0.01 -0.01 -0.05 | 0.03 0.00 | -1.34 -1.35", "O6 | 2.85 0.44 1.24 | -0.01 0.00 0.01 | 0.00 0.00 | -1.36 -1.37", "O7 | 1.47 -0.20 3.80 | 0.02 -0.02 0.02 | 0.00 0.00 | -1.37 -1.37", "Hf2 | 2.44 1.60 -0.48 | -0.04 -0.04 -0.01 | 0.02 0.00 | 2.77 2.78", "Hf3 | -3.02 1.53 -0.43 | 0.07 -0.01 -0.01 | 0.01 0.00 | 2.76 2.76"]}, "curves_in_HSE06": {"columns": "x | Q in u½Å | the cell's energy in eV above its own minimum, of F_O–N_O(+3) | of F_O–N_O(+2). Brackets mark a point that the curve leaves out, as one charge's electrons are changing their state there or before it, and a dash one that wasn't obtained.", "points": ["-1.43 | -3.96 | 2.604 | 6.048", "-1.06 | -2.95 | 1.410 | 4.338", "-0.71 | -1.97 | 0.613 | 2.936", "-0.36 | -1.00 | 0.152 | 1.816", "0.00 | 0.00 | 0.000 | 0.954", "0.25 | 0.69 | 0.068 | 0.526", "0.50 | 1.39 | 0.264 | 0.229", "0.75 | 2.08 | 0.576 | 0.056", "1.00 | 2.77 | 0.989 | 0.000", "1.39 | 3.86 | 1.810 | 0.132", "1.84 | 5.10 | (2.840) | 0.587", "2.32 | 6.42 | – | 1.386", "2.83 | 7.84 | – | 2.580"]}, "host_crystal": {"primitive_cell_Å": ["0.0000 5.0511 0.0000", "-0.0077 0.0000 5.0781", "5.2654 0.0000 -0.0080"], "supercell_matrix": [[-2, 1, -1], [1, -2, -1], [-1, -2, 1]], "nearest_image_Å": 12.5, "means_over_directions_in_r²SCAN": {"optical_permittivity": 4.88, "static_permittivity": 23.6, "mean_longitudinal_optical_phonon_meV": 83}, "masses_of_one_band_and_valley_in_HSE06": {"electron": {"density_of_states": 1.8, "harmonic_mean": 1.8}, "hole": {"density_of_states": 2.5, "harmonic_mean": 1.7}}}, "notes_on_the_results": {"notes_with_values_in_HSE06_unless_they_name_another_method": ["F_O–N_O(+3) is never the lowest charge (a negative U), by at least 0.02 eV: +4 and +2 are equal at 1.54 eV from the valence band's edge.", "This F_O–N_O(+2) lies 0.38 eV above the lowest that was found at that charge, and so is metastable.", "In the search for starts this pair at +3 lay above its separated parts at every Fermi level, so there it isn't bound, and would last only while they can't move."]}, "run_times": ["HSE06 relaxation and search for lower electronic states in our DFT code, 4 runs (144 atoms): 30 to 49 s each on one H100.", "HSE06 in our DFT code: both charges' relaxations, the points of both curves, and the searches for lower electronic states (144 atoms): 230 s on one H100.", "HSE06 relaxation of the perfect supercell, and band edges in the primitive cell, in our DFT code (144 atoms): 24 s on one H200.", "HSE06 electron–phonon couplings with the band edges in our DFT code (144 atoms): 181 s on one H100.", "DD-r²SCAN in our DFT code: both charges' relaxations, the points of both curves, and the searches for lower electronic states (144 atoms): 314 s on one H100.", "DD-r²SCAN relaxation of the perfect supercell, and band edges in the primitive cell, in our DFT code (144 atoms): 31 s on one H200.", "HISS in our DFT code: both charges' relaxations, the points of both curves, and the searches for lower electronic states (144 atoms): 326 s on one H100.", "HISS relaxation of the perfect supercell, and band edges in the primitive cell, in our DFT code (144 atoms): 34 s on one H200.", "r²SCAN in our DFT code: both charges' relaxations, the points of both curves, and the searches for lower electronic states (144 atoms): 1,127 s on 32 vCPUs (AMD EPYC 9755).", "r²SCAN relaxation of the perfect supercell, and band edges in the primitive cell, in our DFT code (144 atoms): 30 s on 32 vCPUs (AMD EPYC)."]}